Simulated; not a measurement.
{"formula": "Hf6FePt2", "space_group": "Amm2", "property": "plasma frequency and Fermi velocity", "method": {"name": "r²SCAN", "program": "The DFT code and BoltzTraP2 26.3.1", "known_error": "In our tests on 28 metals, its plasma frequencies missed the measured ones by 13% in the median and were mostly too high, most of all in the magnets Fe and FeSn, at 1.7 and 2.6 times the measured."}, "notes": ["BoltzTraP2 interpolated the bands from 1426 irreducible k-points. The sums over the Fermi surface are at 300 K, without spin–orbit coupling. The plasma frequency is Drude's, unscreened. All electrons are taken to have one mean free path λ, which isn't calculated. Correlations that make electrons heavier are left out.", "The remaining notes are on the crystal's structure and ground state.", "r²SCAN puts the magnetic metals Cr, Fe and Co too low in energy beside many of their compounds, so one that has been made can seem unstable, most of all where that element is among its competing phases."], "structure": {"cell": {"a": 3.358, "b": 13.708, "c": 7.444}, "sites": [["Hf", "2a", 0, 0, 0], ["Hf", "2b", 0.5, 0, 0.3615], ["Hf", "4d", 0, 0.1931, 0.3586], ["Hf", "4e", 0.5, 0.1284, 0.6994], ["Fe", "2a", 0, 0, 0.6268], ["Pt", "4e", 0.5, 0.1619, 0.0645]], "relaxed_in": "r²SCAN", "starting_structure": "a calculated one from the Alexandria database"}, "values": {"plasma_frequency_eV": 2.43, "rms_fermi_velocity_1e5_m_per_s": 2.2, "resistivity_times_mean_free_path_1e-16_ohm_m2": 20.6, "lowest_plasma_frequency_eV": 1.62, "highest_plasma_frequency_eV": 3.44, "resistivity_times_mean_free_path_along_best_axis_1e-16_ohm_m2": 11.1, "resistivity_times_mean_free_path_along_worst_axis_1e-16_ohm_m2": 39.6}, "ground_state": {"method": "r²SCAN", "program": "dft", "energy_above_hull_meV_per_atom": 97, "magnetic_order": "none"}, "notes_on_the_results": {"notes": ["The plasma frequency is 3.44 eV along a, 1.79 along c and 1.62 along b, with a root mean square of 2.43. On their own k-mesh, these sums have 0.88 states per eV and atom at the Fermi level.", "The resistivity times λ is 11.1 × 10⁻¹⁶ Ω m² along a, 33.1 along c and 39.6 along b, with a harmonic mean of 20.6."]}, "run_times": {"this_property": ["r²SCAN single point with band energies (9 atoms, 256 k-points, bands at 84 k-points): 47 s on 4 vCPUs (AMD EPYC).", "r²SCAN single point with band energies, 7 runs (9 atoms, 256 k-points): from 14 s (bands at 215 k-points) to 51 s (bands at 713 k-points) on 16 vCPUs (AMD EPYC), summing to 4.2 min.", "BoltzTraP2, band interpolation and Boltzmann transport, 4 runs (9 atoms, 9 bands): from 3 s (215 irreducible k-points) to 14 s (1,426 irreducible k-points) on 4 vCPUs (AMD EPYC), summing to 26 s.", "Together these used 73 vCPU-minutes."]}}